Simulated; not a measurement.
{"formula": "La3FeGaS7", "space_group": "P6_3", "property": "surface energy and band edges", "of": {"face": "(0 0 0 1)", "terminations": ["FeS (out of FeS4), with 3 La at 1.28 Å beneath it as cut", "Ga, with 3 S (out of FeS4) at 0.89 Å and 3 S at 2.26 Å beneath it as cut"]}, "method": {"name": "r²SCAN on a slab, with HSE06 for the band edges that are marked so", "program": "dft"}, "notes": ["Those differ slightly, which adds to the error of any difference between the runs, and can by itself fail a check.", "The cut isn't flat, but goes round some atoms.", "The cut breaks 10.0 La–S (3.04 to 3.61 Å), 3.3 Fe–S (2.50 to 2.56 Å) and 2.2 Ga–S (2.24 Å) bonds per nm², for the two new faces together.", "The slab's two sides differ, so its energy and stress are their means, and any pair of numbers is in the order of the terminations.", "The slab is bare and stoichiometric. A learned potential (PET-OMat) chose its cut and starting positions, from which r²SCAN relaxed it, with its middle held.", "The remaining notes are on the crystal's structure and ground state.", "r²SCAN can choose the wrong magnetic order, or give one to a crystal that really has none."], "caution": "Some of these results are doubtful; see the notes after them.", "structure": {"cell": {"a": 10.194, "c": 6.095}, "sites": [["La", "6c", 0.1426, 0.3738, 0], ["Fe", "2a", 0, 0, 0.207], ["Ga", "2b", "1/3", "2/3", 0.5801], ["S", "2b", "1/3", "2/3", 0.2133], ["S", "6c", 0.0886, 0.2287, 0.451], ["S", "6c", 0.0983, 0.5791, 0.7264]], "relaxed_in": "r²SCAN", "starting_structure": "a measured one from the Crystallography Open Database", "slab": {"atoms": 144, "thickness_A": 18.3, "surface_cell": {"a": 10.14, "b": 17.75, "gamma": 89.8}}}, "values": {"mean_surface_energy_J_per_m2": null, "ionisation_energy_eV": null, "electron_affinity_eV": null}, "ground_state": {"method": "r²SCAN", "program": "dft", "energy_above_hull_meV_per_atom": 0, "magnetic_order": "antiferromagnetic", "kind_of_order_is_decided_in_this_method": false}, "notes_on_the_results": {"notes": ["The slab, or the cell that it's set against, may not have kept the crystal's state of spins and orbitals, since the slab has under a quarter of that cell's gap. So its figures are unreliable, and none is given as a value.", "The remaining notes are on the crystal's structure and ground state.", "The magnetic order is undecided, since the states that were compared may fill their orbitals differently.", "A distortion to a lower symmetry strains the crystal by up to 0.6% and shifts atoms by up to 0.04 Å, which is averaged out in the structure that is given.", "Without a U, the gap in r²SCAN of a compound with moments on an open d shell can be several times too narrow."], "on_the_method": {"known_error": "None applies, since it gives no value."}}, "run_times": {"this_property": ["The learned potential PET-OMat, first guess at the structure, which DFT may not use (48 atoms): 11 s on 4 vCPUs (Intel Xeon).", "The learned potential PET-OMat, screening and relaxations of candidate slabs, 5 runs: from 9 s (at most 96 atoms) to 8.6 min (at most 200 atoms, 7 faces) on 16 vCPUs, summing to 18 min.", "r²SCAN single point, 6 runs (spin-polarised, cell with vacuum): from 4.5 min (144 atoms, 6 k-points) to 52 min (144 atoms, 24 k-points) on 32 vCPUs, summing to 2.2 h.", "r²SCAN single point, 7 runs (spin-polarised): from 85 s (48 atoms, 6 k-points, cell with vacuum) to 4.2 min (96 atoms, 6 k-points, cell with vacuum) on 16 vCPUs (AMD EPYC), summing to 18 min.", "r²SCAN single point, out of memory (240 atoms, 16 k-points, spin-polarised, cell with vacuum): 21 s on 16 vCPUs (AMD EPYC).", "r²SCAN relaxation in a fixed cell (48 atoms, 12 k-points, spin-polarised, cell with vacuum, 6 steps): 4.9 min on 16 vCPUs (AMD EPYC).", "r²SCAN relaxation in a fixed cell, 2 runs (6 k-points, spin-polarised, cell with vacuum, 7 steps): 5.3 min (96 atoms) and 14 min (144 atoms) on 32 vCPUs (AMD EPYC).", "r²SCAN relaxation in a fixed cell (96 atoms, 12 k-points, spin-polarised, cell with vacuum, 4 steps): 91 min on 16 vCPUs (AMD EPYC).", "r²SCAN single point (96 atoms, 15 k-points, spin-polarised, cell with vacuum): 2.4 h on 16 vCPUs (AMD EPYC).", "r²SCAN single point (48 atoms, 264 k-points, spin-polarised): 58 min on 32 vCPUs (AMD EPYC).", "r²SCAN single point with band energies (96 atoms, 15 k-points, bands at 17 k-points, spin-polarised, cell with vacuum): 2.7 h on 16 vCPUs (AMD EPYC).", "HSE06 single point with band energies (24 atoms, 12 k-points, bands at 1 k-point, spin-polarised): 2.5 min on 16 vCPUs (AMD EPYC).", "r²SCAN single point with band energies, 2 runs (24 atoms, bands at 1 k-point, spin-polarised): 22 s (12 k-points) and 51 s (45 k-points) on 16 vCPUs (AMD EPYC).", "r²SCAN single point with band energies (144 atoms, 6 k-points, bands at 14 k-points, spin-polarised, cell with vacuum): 10 min on 32 vCPUs (AMD EPYC).", "HSE06 single point, with its SCF unconverged, 2 runs (48 atoms, 6 k-points, spin-polarised, cell with vacuum): 15 to 34 min each on 16 vCPUs (AMD EPYC).", "HSE06 single point (96 atoms, 2 k-points, spin-polarised, cell with vacuum): 14 min on 32 vCPUs (Intel Xeon).", "Together these used 258 vCPU-hours.", "These runs were for 4 cuts of its faces together."]}}